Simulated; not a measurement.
{"formula": "AgCd2GaTe4", "space_group": "I-42m", "property": "vacancy", "of": {"defect": "Cd vacancy", "charge": 0}, "method": {"name": "r²SCAN+rVV10 supercell, relaxed in a fixed cell", "program": "dft", "known_error": "In 25 pure metals the vacancy's energy was 0.3 eV from the measured one on average and up to 1.1 eV off, and five vacancies other than O's in compounds with a gap were 0.2 to 1.1 eV too low; no alloy or metallic compound was checked, and of magnetic compounds only two oxides, whose O vacancies were 0.3 and 0.9 eV too high."}, "notes": ["It is in a supercell of 64 atoms that repeats every 12.8 Å.", "In the compound the chemical potential of Cd is at most its element's, and wherever it is lower, the vacancy costs less by as much.", "This functional tends to spread holes that may really be localised, with a distortion and a deep level, and no starting structure was made to localise a single one.", "Only the neutral defect was calculated, though in a crystal with a gap a charged one may cost less.", "The values leave out spin–orbit coupling.", "The remaining notes are on the crystal's structure and ground state.", "r²SCAN+rVV10 puts Cu's and Ag's filled d levels too high, so such a compound's gap is typically 0.6 to 1.1 eV too narrow, and can close.", "With spin–orbit coupling a gap in r²SCAN+rVV10 is usually too narrow, so it needn't be nearer the real one than the gap without."], "caution": "Some of these results are doubtful; see the notes after them.", "values": {"formation_energy_with_its_atom_put_in_its_element_eV": 2.13, "the_same_with_no_atom_moved_eV": 2.78, "element_as": "hcp Cd (space group P6_3/mmc)", "change_of_net_moment_muB": 0.0}, "structure": {"cell": {"a": 6.424, "c": 12.54}, "sites": [["Ag", "2a", 0, 0, 0], ["Cd", "4d", 0, 0.5, 0.25], ["Ga", "2b", 0, 0, 0.5], ["Te", "8i", 0.2396, 0.2396, 0.3823]], "relaxed_in": "r²SCAN+rVV10", "starting_structure": "a guess, made by putting other elements into another crystal's structure, and relaxing or resizing it with learned potentials"}, "ground_state": {"method": "r²SCAN+rVV10", "program": "dft", "energy_above_hull_meV_per_atom": 6, "magnetic_order": "none"}, "notes_on_the_results": {"notes": ["Relaxing moves the nearest atoms: 4 Te by 0.34 Å inwards.", "The crystal's gap in r²SCAN+rVV10 is 0.96 eV, and the vacancy leaves 2.0 holes in the valence band or near it. Electrons or holes crowd the band of so small a cell, and an estimate of that, 0.22 eV, has been taken off the energy. Even so, the vacancy's energy can lie 0.5 eV from a lone one's.", "A learned potential (PET-OMat) gave DFT its first guess, and found no other low minimum by pushing the atoms around this vacancy. From the undistorted crystal, DFT reached the same energy. A further starting structure for DFT had a new bond between two of the vacancy's anions. That gave no clearly lower form. Also relaxed: the same site from a starting structure with bonded anions, 0.70 eV higher (its largest move is Te's 0.85 Å and its shortest new contact is Te–Te at 2.85 Å). A hybrid might put the form with bonded anions lowest, since a functional without exact exchange favours holes that are spread out. HSE with 34.5% exact exchange and spin–orbit coupling puts the Te–Te pair of CdTe's Cd vacancy 0.52 eV under the tetrahedral form (Kavanagh et al., arXiv:2103.00984)."]}, "run_times": {"this_property": ["The learned potential PET-OMat, relaxations of a supercell with a vacancy (63 atoms, 1 defect position): 32 s on 16 vCPUs (AMD EPYC).", "r²SCAN+rVV10 relaxation in a fixed cell, 4 runs (9 k-points): from 50 s (64 atoms, 4 steps) to 2.3 min (63 atoms, 7 steps) on 16 vCPUs (AMD EPYC), summing to 5.4 min.", "r²SCAN+rVV10 single point, 8 runs (63 atoms): from 36 s (9 k-points) to 2.0 min (9 k-points, spin-polarised) on 16 vCPUs (AMD EPYC), summing to 11 min.", "r²SCAN+rVV10 single point (8 atoms, 72 k-points): 11 s on 4 vCPUs (AMD EPYC).", "Together these used 4.4 vCPU-hours.", "Its runs, timed or not, include those on the perfect crystal, but not any shared ones behind its element's energy."]}}